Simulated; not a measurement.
{"formula": "MgTi2O5", "space_group": "Cmcm", "property": "lattice thermal conductivity", "of": {"temperature_K": 600}, "method": {"name": "the phonons' Boltzmann equation with three-phonon, four-phonon and isotope scattering, and wave-like tunnelling between branches, on forces from r²SCAN", "program": "The DFT code, phono3py 4.13 and FourPhonon 1.3, with our own scripts for the force constants", "known_error": "In our test of r²SCAN near 300 K on 7 crystals with such strongly damped phonons, it was typically a factor of 1.4 from the measured value, and mostly too low."}, "notes": ["The crystal is taken as perfectly ordered, and any mixing of its elements on one kind of site, as in a solid solution, would usually lower the conductivity, and greatly if their masses differ widely.", "The conductivity is a mean over directions, for the perfect lattice as it is at 0 K, whether or not that survives to this temperature.", "The force constants were fitted to the forces in 86 randomly displaced supercells, with Born charges found by perturbation theory with r²SCAN.", "The strongest bonds set the cubic forces' share, which says little of a loosely held atom.", "The carriers' medians are weighted by the heat that each mode carries, and that of the free path needn't be the product of the other two. These medians follow whichever modes still carry the heat, so more scattering can raise them.", "Branches are counted from the lowest at each wavevector.", "The phonons' mesh has 390 wavevectors, and a listed mode's share of the heat is that of all its equivalent wavevectors together. The modes nearest Γ also stand for the longer waves that the mesh misses, so their shares, and those of the lowest frequencies, depend on the mesh. The four-phonon rates are sampled at random, so the lifetime and share of a mode that is scattered mostly that way can be far off.", "Tunnelling between branches is in the conductivity, and is left out of the shares of the heat and of the medians.", "An element's sites are numbered in the order in which the structure lists them.", "Wavevectors q are in the reciprocal axes of the conventional cell.", "The remaining notes are on the crystal's structure and ground state.", "A crystal with this formula and space group has been made, but this one began from another, predicted structure, and needn't have the same arrangement of atoms.", "In a wide-gap oxide of Ti, V, Nb, Ta, Mo or W, the gap in r²SCAN is typically 0 to 15% below the measured edge of absorption, by our tests."], "caution": "Some of these results are doubtful; see the notes after them.", "structure": {"cell": {"a": 3.702, "b": 9.998, "c": 11.325}, "sites": [["Mg", "4c", 0, 0.1035, 0.25], ["Ti", "8f", 0, 0.2025, 0.5983], ["O", "4c", 0, 0.7002, 0.25], ["O", "8f", 0, 0.0387, 0.6285], ["O", "8f", 0, 0.2383, 0.0773]], "relaxed_in": "r²SCAN", "starting_structure": "a calculated one from the Materials Project"}, "values": {"conductivity_W_per_m_K": 2.6, "conductivity_by_axis_W_per_m_K": {"a": 3.1, "b": 2.0, "c": 2.5}, "isotopically_pure_conductivity_W_per_m_K": 2.6, "conductivity_in_100_nm_grains_W_per_m_K": 2.3, "conductivity_by_axis_within_one_100_nm_grain_W_per_m_K": {"a": 2.9, "b": 1.9, "c": 2.3}, "frequency_below_which_heat_is_carried_in_100_nm_grains_cm-1": {"50%": 139, "90%": 668}, "percent_of_heat_by_the_lowest_three_branches_in_100_nm_grains": 40, "lattice_thermal_diffusivity_mm2_per_s": 0.89, "isochoric_heat_capacity_MJ_per_m3_K": 2.87, "heat_carriers": {"median_free_path_nm": 2.2, "median_speed_km_per_s": 3.3, "median_lifetime_ps": 0.62, "percent_of_heat_capacity_that_carries_half_the_heat": 2.0}, "frequency_below_which_heat_is_carried_cm-1": {"50%": 102, "90%": 651}, "percent_of_heat_by_frequency_cm-1": {"0 to 100": 49, "100 to 200": 13, "200 to 300": 8, "300 to 400": 8, "400 to 500": 5, "500 to 600": 5, "600 to 700": 7, "over 700": 5}, "percent_of_heat_by_branch": {"1": 17, "2": 21, "3": 9, "4": 3, "5": 4, "6": 2, "7 to 48": 45}, "modes_that_carry_the_most_heat": [{"branch": 2, "at": "q = (0, 1/5, 1/3)", "equivalent_wavevectors": 4, "frequency_cm-1": 52, "speed_km_per_s": 4.5, "lifetime_ps": 11, "percent_of_heat": 4.7}, {"branch": 2, "at": "q = (0, 0, 1/3)", "equivalent_wavevectors": 2, "frequency_cm-1": 51, "speed_km_per_s": 4.8, "lifetime_ps": 12, "percent_of_heat": 3.9}, {"branch": 1, "at": "q = (1/13, 1/5, 0)", "equivalent_wavevectors": 4, "frequency_cm-1": 38, "speed_km_per_s": 4.0, "lifetime_ps": 8.8, "percent_of_heat": 2.3}, {"branch": 1, "at": "q = (1/13, 0, 0)", "equivalent_wavevectors": 2, "frequency_cm-1": 17, "speed_km_per_s": 2.5, "lifetime_ps": 40, "percent_of_heat": 2.3}, {"branch": 1, "at": "q = (0, 1/5, 1/3)", "equivalent_wavevectors": 4, "frequency_cm-1": 45, "speed_km_per_s": 4.3, "lifetime_ps": 4.8, "percent_of_heat": 2.0}, {"branch": 3, "at": "q = (0, 1/5, 0)", "equivalent_wavevectors": 2, "frequency_cm-1": 45, "speed_km_per_s": 6.8, "lifetime_ps": 4.9, "percent_of_heat": 1.9}, {"branch": 2, "at": "q = (1/13, 1/5, 1/3)", "equivalent_wavevectors": 8, "frequency_cm-1": 49, "speed_km_per_s": 4.5, "lifetime_ps": 2.6, "percent_of_heat": 1.9}, {"branch": 2, "at": "q = (1/13, 1/5, 0)", "equivalent_wavevectors": 4, "frequency_cm-1": 41, "speed_km_per_s": 4.4, "lifetime_ps": 6.0, "percent_of_heat": 1.9}], "heat_capacity_weighted_anharmonic_linewidth_percent_of_frequency": 7.6, "that_linewidth_without_four_phonon_scattering_percent": 4.7, "cubic_forces_at_classical_thermal_displacements_percent_of_harmonic": 21, "four_phonon_percent_of_heat_carrying_phonons_scattering": 33, "tunnelling_percent_of_conductivity": 32}, "ground_state": {"method": "r²SCAN", "program": "dft", "energy_above_hull_meV_per_atom": 105, "magnetic_order": "none"}, "notes_on_the_results": {"notes": ["The conductivity would be 47% higher without four-phonon scattering, and unchanged in the relaxation-time approximation.", "Our own correction for the longest sound waves, which phono3py's mesh samples poorly, gives 8% of the conductivity.", "The grains' walls are taken to scatter every phonon. The conductivity in grains includes 0.82 W/(m K) of tunnelling, which was calculated again with the walls' scattering added to the modes' widths. The values by axis within one grain include tunnelling.", "Tunnelling isn't calculated again for the mean values without four-phonon scattering and with one isotope of each element, but is held at 0.82 W/(m K).", "By the fitted force constants, the lowest optical mode at Γ is 85 cm⁻¹, moving the atoms mostly along b, with 46% of its kinetic energy on Ti, 39% on O (16% on O2 and 13% on O1) and 15% on Mg; and the lowest mode of the waves that double the cell, at q = (0, 0, 1/2), is 39 cm⁻¹, moving the atoms mostly along b, with 47% of its kinetic energy on Ti, 40% on O (16% on O2 and 16% on O3) and 13% on Mg. Under 40 cm⁻¹ the fit can be off by tens of cm⁻¹, and can hide a weak instability. A mode can be low because its atoms are heavy, so these shares needn't show which atom is held most loosely.", "At 600 K its phonons are strongly damped. Heat then also shifts their frequencies, which is left out, and can change the value by a third or more.", "A separate calculation of its harmonic spectrum, by frozen waves, found no imaginary mode at its own wavevectors.", "The remaining notes are on the crystal's structure and ground state.", "The crystal lies 105 meV per atom above another structure of this formula, one from the Materials Project in space group Cmcm too but with its atoms arranged differently."]}, "run_times": {"this_property": ["Drawing of randomly displaced supercells: 2 s on 4 vCPUs (AMD EPYC).", "r²SCAN single point, 52 runs: from 7 s (64 atoms, 6 k-points) to 19 s (80 atoms, 4 k-points) on 16 vCPUs, summing to 9.0 min.", "r²SCAN single point, 38 runs: from 10 s (48 atoms, 4 k-points) to 19 s (64 atoms, 4 k-points) on 4 vCPUs (AMD EPYC), summing to 10 min.", "r²SCAN DFPT permittivity and Born charges with their ground state (16 atoms, 48 k-points, further k-points of its own for the field's response): 12 s on 16 vCPUs (AMD EPYC).", "phono3py and FourPhonon, phonon Boltzmann transport with three-phonon scattering and randomly sampled four-phonon processes, after a fit of force constants to given forces (16 atoms, 390 three-phonon q-points): 3.2 min on 16 vCPUs (AMD EPYC).", "Together these used 4.0 vCPU-hours."]}}